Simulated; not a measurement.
{"formula": "KDy(SO4)2·H2O", "space_group": "P2_1/c", "property": "orbital make-up of the electronic states", "method": {"name": "r²SCAN, with Löwdin's projections of the states", "program": "our DFT code", "known_error": "In our tests on 61 crystals, our DFT code and VASP agreed within 0.05 eV on a centre and 1 point on a share nine times in ten, but another choice of orbitals often changes a share by 10 to 60% of itself, and typically moves a centre by 0.1 eV, or by 0.3 for an early metal's d and 0.7 for a metal's p."}, "notes": ["Our DFT code projects the states on free atoms' orbitals, made orthogonal by Löwdin's method, and our own script averages over energy, so counts and shares are approximate.", "A shell's centre is the mean energy of the middle 80% of its filled states, over all its element's atoms, and its marks are the means around their 10% and 90% points. Its count includes its share of the bonds, so a formally empty shell has one too.", "What a shell has below the lowest energy that is counted, as in the 2s bands of N, O and F, is left out, so its count can be short.", "Energies are from the valence-band top, and states are counted down to −12 eV, or −17 for K 3p. A shell may have gaps between its marks, so its centre is a mean and needn't be a level. Weight in a distant band can pull a mark far out, and the centre too.", "The shares of the highest filled and the lowest empty state are means over any states that are degenerate with them. Those within 0.3 eV can differ, since a flatter band nearby can outweigh that state.", "The rest of the states lies in shells that aren't named, such as most elements' outer s, or in no orbital, as between the atoms. At the lowest empty state it is so large that the named shells are a poor description. Most metals' empty p shells aren't projected on, so their neighbours' counts and shares take in part of that weight.", "The d shell of Dy is wide enough to take in part of the neighbours' states, so its weight in the filled states can be too high.", "The remaining notes are on the crystal's structure and ground state.", "Dy is calculated as trivalent, with its 4f electrons held in the core, so their moment and levels are left out. Its PAW file is pslibrary's, regenerated with an added f projector that was set by agreement with VASP.", "The gap in r²SCAN is usually too narrow, but the 4f levels that are left out, above all Pr's and Tb's, can really lie inside a wide gap, and make the real one narrower still."], "caution": "The crystal's structure or ground state is in some doubt; see the notes after the results.", "values": {"filled_shells": {"K 3p": {"electrons_per_atom": 6.0, "centre_eV": -10.83, "lower_mark_eV": -10.9, "upper_mark_eV": -10.8}, "Dy 5d": {"electrons_per_atom": 1.2, "centre_eV": -4.09, "lower_mark_eV": -7.8, "upper_mark_eV": -0.9}, "H 1s": {"electrons_per_atom": 0.3, "centre_eV": -6.84, "lower_mark_eV": -7.5, "upper_mark_eV": -4.3}, "S 3p": {"electrons_per_atom": 1.2, "centre_eV": -5.98, "lower_mark_eV": -6.5, "upper_mark_eV": -4.1}, "O 2p": {"electrons_per_atom": 4.9, "centre_eV": -2.81, "lower_mark_eV": -6.7, "upper_mark_eV": -0.3}}, "shares_within_0.3_eV_of_the_valence_band_top_percent": {"O 2p": 98, "Dy 5d": 1, "the rest": 1}, "shares_within_0.3_eV_of_the_conduction_band_bottom_percent": {"Dy 5d": 76, "O 2p": 6, "S 3p": 3, "H 1s": 1, "the rest": 13}, "shares_of_the_highest_filled_state_percent": {"O 2p": 98, "Dy 5d": 1, "the rest": 1}, "shares_of_the_lowest_empty_state_percent": {"H 1s": 8, "Dy 5d": 2, "O 2p": 2, "the rest": 87}}, "structure": {"cell": {"a": 10.093, "b": 8.211, "c": 10.28, "beta": 119.11}, "sites": [["K", "4e", 0.2073, 0.1669, 0.1848], ["Dy", "4e", 0.2543, 0.6413, 0.0403], ["H", "4e", 0.4397, 0.5563, 0.6394], ["H", "4e", 0.3207, 0.5165, 0.4785], ["S", "4e", 0.0529, 0.6347, 0.183], ["S", "4e", 0.4932, 0.2064, 0.5958], ["O", "4e", 0.0619, 0.7594, 0.0821], ["O", "4e", 0.0841, 0.7083, 0.3255], ["O", "4e", 0.1014, 0.0641, 0.3854], ["O", "4e", 0.166, 0.5091, 0.2017], ["O", "4e", 0.3358, 0.5809, 0.564], ["O", "4e", 0.3769, 0.6182, 0.902], ["O", "4e", 0.4002, 0.0918, 0.6291], ["O", "4e", 0.4022, 0.2109, 0.9544], ["O", "4e", 0.445, 0.6738, 0.2801]], "relaxed_in": "r²SCAN", "starting_structure": "a calculated one from the Materials Project"}, "ground_state": {"method": "r²SCAN", "program": "our DFT code", "energy_above_hull_meV_per_atom": 0, "magnetic_order_without_4f_moments": "none"}, "notes_on_the_results": {"notes": ["The highest energy at which K 3p holds most of the states is −10.74 eV, and the next band begins 1.40 eV above that.", "The remaining notes are on the crystal's structure and ground state.", "The crystal's relaxation moved far from the starting structure.", "Learned potentials relaxed some other structures of this formula and put them higher, and DFT didn't calculate them, so one may still be lower."]}, "run_times": {"this_property": ["Our DFT code, r²SCAN single point with density of states (60 atoms, 3×3×3 k-mesh, 7×7×7 k-mesh for the density of states): 3.4 min on 16 vCPUs (AMD EPYC)."]}}